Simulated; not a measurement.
{"formula": "Zr3Cu2Zn9", "space_group": "Immm", "property": "electric field gradients and quadrupole couplings", "method": {"name": "r²SCAN", "program": "dft", "known_error": "In our tests on 74 crystals, 83 quadrupole couplings of various elements lay typically 10% from the measured ones, and within 25% four times in five, though small ones can be far off."}, "notes": ["The gradients are for atoms at rest. Vzz is the tensor's principal value of largest size. A coupling is the size of eQVzz/h, for the isotope's tabulated quadrupole moment Q (Stone, IAEA, INDC(NDS)-0833, 2021). A site's number counts its element's sites in the structure's order."], "caution": "Some of these results are doubtful; see the notes after them.", "structure": {"cell": {"a": 4.172, "b": 8.651, "c": 11.939}, "sites": [["Zr", "2a", 0, 0, 0], ["Zr", "4i", 0, 0, 0.291], ["Cu", "4h", 0, 0.1621, 0.5], ["Zn", "2d", 0.5, 0, 0.5], ["Zn", "8l", 0, 0.2827, 0.1394], ["Zn", "8l", 0, 0.3615, 0.3511]], "relaxed_in": "r²SCAN", "starting_structure": "a calculated one from the Alexandria database"}, "values": {"sites": {"Zr1": {"Vzz_1e21_V_per_m2": -11.6, "asymmetry": 0.47, "isotope": "91Zr", "quadrupole_coupling_size_MHz": 49.3, "highest_NQR_line_MHz": 14.2}, "Zr2": {"Vzz_1e21_V_per_m2": -6.41, "asymmetry": 0.7, "isotope": "91Zr", "quadrupole_coupling_size_MHz": 27.3, "highest_NQR_line_MHz": 7.58}, "Cu": {"Vzz_1e21_V_per_m2": -1.63, "asymmetry": 0.19, "Vzz_axis": "along c", "isotope": "63Cu", "quadrupole_coupling_size_MHz": 8.66, "highest_NQR_line_MHz": 4.36}, "Zn1": {"Vzz_1e21_V_per_m2": -2.76, "asymmetry": 0.72, "isotope": "67Zn", "quadrupole_coupling_size_MHz": 8.13, "highest_NQR_line_MHz": 2.25}, "Zn2": {"Vzz_1e21_V_per_m2": 3.08, "asymmetry": 0.03, "isotope": "67Zn", "quadrupole_coupling_size_MHz": 9.09, "highest_NQR_line_MHz": 2.73}, "Zn3": {"Vzz_1e21_V_per_m2": 3.11, "asymmetry": 0.11, "isotope": "67Zn", "quadrupole_coupling_size_MHz": 9.16, "highest_NQR_line_MHz": 2.74}}}, "ground_state": {"method": "r²SCAN", "program": "dft", "energy_above_hull_meV_per_atom": 24, "magnetic_order": "none"}, "notes_on_the_results": {"notes": ["By Löwdin's projections, Cu's d orbitals hold 9.76 electrons, and dxy + dx²−y² − (dxz + dyz)/2 − dz² is +0.02, with z along the axis of Vzz. These counts move charge from anions to cations, so they compare only between sites with like neighbours, and to about 0.03 electron. A positive imbalance makes Vzz more positive, but uneven p orbitals, which aren't counted, often outweigh it.", "At Zr1, Zr2, Zn1, Zn2 and Zn3, a coarser mesh of k-points may change the gradient by up to a quarter, or by 0.04 × 10²¹ V/m² where it is small."]}, "run_times": {"this_property": ["r²SCAN single point with electric field gradients, 2 runs (14 atoms): 17 s (432 k-points) and 31 s (864 k-points) on 16 vCPUs (AMD EPYC).", "r²SCAN single point (14 atoms, 432 k-points): 19 s on 16 vCPUs (AMD EPYC).", "Together these used 18 vCPU-minutes."]}}